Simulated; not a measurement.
{"formula": "CePtH5", "space_group": "Imm2", "property": "electric field gradients and quadrupole couplings", "method": {"name": "r²SCAN", "program": "dft", "known_error": "In our tests on 74 crystals, none a known magnet or with a U, 83 quadrupole couplings lay typically 10% from the measured ones, but small ones can be far off, and in four salts with nearly degenerate d orbitals Fe's Mössbauer splittings were mostly 1.6 to 3 times too large."}, "notes": ["The gradients are for atoms at rest. Vzz is the tensor's principal value of largest size. A coupling is the size of eQVzz/h, for the isotope's tabulated quadrupole moment Q (Stone, IAEA, INDC(NDS)-0833, 2021). A site's number counts its element's sites in the structure's order.", "Spin–orbit coupling is left out, which can move the gradients at and beside Ce and Pt. In our tests it moved some heavy elements' by next to nothing, and Bi's in Bi₂Se₃ by over half.", "The gradients are those of the magnetic state, whose order, uneven filling of the orbitals or slight distortion can give a site a gradient or an asymmetry that the structure's symmetry forbids. Where it makes a site's atoms differ, the largest is given. An NQR line leaves out the hyperfine field of that order, which would split it.", "Our tests had no ²H.", "The remaining notes are on the crystal's structure and ground state.", "r²SCAN leaves the 4f electron of trivalent Ce at the Fermi level, which can make an insulator a metal. A partly filled 4f shell has several states in r²SCAN, and a calculation can end in one that is up to 0.1 eV per atom above the lowest.", "Beside the open 4f shell of trivalent Ce, Eu or Yb, the gap in r²SCAN usually opens at the 4f levels, and was 4 to 8 times too narrow in our tests on five oxides.", "r²SCAN can choose the wrong magnetic order, or give one to a crystal that really has none."], "values": {"sites": {"Ce": {"Vzz_1e21_V_per_m2": null}, "Pt": {"Vzz_1e21_V_per_m2": null}, "H1": {"Vzz_1e21_V_per_m2": -0.53, "asymmetry": 0.3, "Vzz_axis": "along b", "isotope": "2H", "quadrupole_coupling_size_MHz": 0.037, "highest_NQR_line_MHz": 0.03}, "H2": {"Vzz_1e21_V_per_m2": 1.16, "asymmetry": 0.22, "Vzz_axis": "towards a neighbouring Pt", "isotope": "2H", "quadrupole_coupling_size_MHz": 0.08, "highest_NQR_line_MHz": 0.065}}}, "structure": {"cell": {"a": 4.563, "b": 6.71, "c": 4.7}, "sites": [["Ce", "2a", 0, 0, 0], ["Pt", "2b", 0, 0.5, -0.0115], ["H", "2b", 0, 0.5, 0.3669], ["H", "8e", 0.2377, 0.1665, 0.468]], "relaxed_in": "r²SCAN", "starting_structure": "a guess, made by putting other elements into another crystal's structure, and relaxing or resizing it with learned potentials"}, "ground_state": {"method": "r²SCAN", "program": "dft", "energy_above_hull_meV_per_atom": 0, "magnetic_order": "antiferromagnetic"}, "notes_on_the_results": {"notes": ["In 10²¹ V/m², Vzz comes out as −11.3 (asymmetry 0.25) at Ce. That isn't given as a value, since the f shell may be partly filled, and this calculation can't be relied on for which of its orbitals are filled.", "In 10²¹ V/m², Vzz comes out as +5.16 (asymmetry 0.59) at Pt. That isn't given as a value, since it's what is left of large parts that cancel, on which our codes have disagreed."]}, "run_times": {"this_property": ["r²SCAN single point with electric field gradients (14 atoms, 720 k-points, spin-polarised): 72 s on 16 vCPUs (Intel Xeon)."]}}